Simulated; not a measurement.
{"material": "AuPb₂ on 4H-SiC(0001)", "family": "contacts to silicon carbide", "design": {"semiconductor": "4H-SiC", "face": "(0001)", "contact": "AuPb2"}, "name": "AuPb₂ on 4H-SiC(0001)", "semiconductor": "4H-SiC", "semiconductor_face": "(0001)", "contact": "AuPb2", "contact_structure": "relaxed from COD 9009123", "contact_space_group": "I4/mcm", "spin": "none, so any magnetic order is left out", "terminating_element": null, "segregated_element": null, "method": "Periodic cells of alternating semiconductor and contact, each with two interfaces and its own orientation of the contact, which takes the strain. The learned potential PET-MAD chose each cell's endings and arrangement. Our DFT code then relaxed all but the semiconductor's middle in r²SCAN (PAW, 480 eV). That build's own runs of the bulk crystals set its energies and levels against tables of the crystals' lattices, energies of formation and HSE06 band edges. Those tables and the comparison with measurements were made beforehand, with older builds of our DFT code. The potential searched cell 2 twice, on slabs with 6 and with 12 Å of the contact, and the first structure was kept unless the second was over 0.02 J/m² lower by that potential. A barrier joins r²SCAN's Fermi level to the bulk's HSE06 band edges through the electrostatic potential in that middle, with spin–orbit coupling in the valence edge. It is the named face's, and the interface energy is the mean of that face's and the opposite one's. The interface energy is against the bulk semiconductor and the strained contact, whose strain energy is the learned potential's, at the chemical potentials given, which are in the middle of any range that is left free, and against the pure element for any added atoms. That with no reservoir has each cell at the potentials that favour it least, of those that the two crystals allow. A relaxation has settled once its forces are under 0.12 eV/Å and the next step promises under 0.03 eV, or once they are under 0.35 eV/Å and two steps have gained under 0.03 eV.", "check_against_measurements": {"summary": "This method failed its comparison with measurements on such contacts. Against 8 published barriers of cleanly laid or reacted contacts on bare 6H-SiC, it was 0.39 eV off (root mean square), and 0.18 eV too high on average. Seven more, on oxygen-covered 3C-SiC, were 0.71 eV too low. Over all 15, the difference between two contacts was 0.51 eV off, which is worse than the 0.41 eV of predicting none, and had the right sign in only 12 of 23 pairs that differ by 0.2 eV or more. Most compounds, and interface energies, are unchecked. The calculated gaps are 0.11 to 0.14 eV under the measured ones in Hara's thesis (Kyoto University). So these values are this method's, and aren't known to be a real contact's.", "properties": {}}, "notes": ["on this polar face the barrier is rough, as the potential's slope in the semiconductor's middle is followed in a straight line to the face", "every interface is clean and at 0 K; the search lets the outer 3 to 4 Å of each crystal mix, which for a reactive metal can take up most or all of the contact, as that may be only 11 Å thick", "the search is short and can miss the lowest arrangement, and the barriers have no image lowering or band bending", "the k-mesh is shifted to leave out the zone's centre, so states at a band's very edge aren't sampled; a negative barrier means that the Fermi level lies in the band, and its size is rough", "VASP supplied the band edges' small steps from the k-mesh to the true extrema, and the spin–orbit shift", "the search could add or remove outer atoms, so the element that meets the contact needn't be the one that usually ends this face"], "electron_barrier_eV": 1.44, "hole_barrier_eV": 1.69, "hse06_band_gap_eV": 3.14, "interface_energy_J_per_m2": 1.71, "interface_energy_with_no_reservoir_J_per_m2": 2.05, "values_are": "means over the cells", "cells_without_a_result": 0, "barrier_standard_error_eV": 0.19, "barrier_standard_error_is": "from the 0.27 eV by which such a contact's cells usually scatter", "chemical_potentials_against_the_elements_eV": {"Si": -0.36, "C": -0.36, "Au": -0.12, "Pb": -0.06}, "cells": [{"contact_face": "(110)", "contact_strains_percent": [6.9, 1.9], "area_angstrom2": 32.8, "formula": "C32Au8Pb12Si35", "electron_barrier_eV": 1.4, "hole_barrier_eV": 1.73, "interface_energy_J_per_m2": 1.58, "rough_electron_barrier_at_the_opposite_face_eV": 2.05, "k_mesh": [6, 6, 1], "largest_force_eV_per_angstrom": 0.072, "relaxation_settled": true, "thickest_mixed_layer_angstrom": 0.0, "contact_atoms": 20, "contact_atoms_over_3.6_angstrom_from_the_semiconductors": 13, "structure_from_the_learned_potential": {"lattice_angstrom": [[6.152, 0.0, 0.0], [-3.076, 5.327, 0.0], [-0.287, -1.374, 38.203]], "species": ["Pb", "Pb", "Au", "Pb", "Si", "Si", "Si", "C", "C", "C", "C", "Si", "Si", "Si", "Si", "C", "C", "C", "C", "Si", "Si", "Si", "Si", "C", "C", "C", "C", "Si", "Si", "Si", "Si", "C", "C", "C", "C", "Si", "Si", "Si", "Si", "C", "C", "C", "C", "Si", "Si", "Si", "Si", "C", "C", "C", "C", "Si", "Si", "Si", "Si", "C", "C", "C", "C", "Si", "Si", "Si", "Si", "C", "C", "C", "C", "Si", "Si", "Si", "Si", "Au", "Au", "Au", "Pb", "Pb", "Pb", "Pb", "Au", "Au", "Pb", "Pb", "Pb", "Pb", "Au", "Au", "Pb"], "cartesian_positions_angstrom": [[-2.751, 5.057, -13.339], [3.242, 1.385, -13.177], [3.068, 3.488, -10.954], [0.015, 1.858, -10.336], [1.248, 4.618, -9.739], [-1.251, 4.61, -9.736], [3.075, 1.392, -9.722], [-1.528, 4.445, -7.871], [1.524, 4.446, -7.872], [3.074, 1.752, -7.864], [-0.0, 1.778, -7.844], [3.074, 3.546, -7.299], [4.633, 0.896, -7.241], [1.517, 0.895, -7.242], [-0.001, 3.533, -7.241], [0.0, 3.554, -5.341], [1.538, 0.887, -5.341], [3.076, 3.55, -5.378], [4.614, 0.887, -5.341], [1.54, 4.438, -4.729], [3.076, 1.776, -4.729], [-1.54, 4.438, -4.729], [0.0, 1.776, -4.724], [1.538, 4.44, -2.836], [3.076, 1.776, -2.836], [-1.538, 4.44, -2.836], [0.0, 1.776, -2.836], [0.0, 0.0, -2.205], [-1.538, 2.664, -2.205], [3.076, 0.0, -2.205], [1.538, 2.664, -2.205], [0.0, 0.0, -0.312], [-1.538, 2.664, -0.312], [3.076, 0.0, -0.312], [1.538, 2.664, -0.312], [1.538, 4.44, 0.312], [3.076, 1.776, 0.312], [-1.538, 4.44, 0.312], [0.0, 1.776, 0.312], [1.538, 4.44, 2.199], [3.076, 1.776, 2.199], [-1.538, 4.44, 2.199], [0.0, 1.776, 2.199], [0.0, 3.552, 2.83], [1.538, 0.888, 2.83], [3.076, 3.552, 2.83], [4.614, 0.888, 2.83], [0.001, 3.553, 4.727], [1.539, 0.889, 4.727], [3.076, 3.553, 4.727], [4.614, 0.889, 4.727], [1.538, 4.441, 5.35], [3.076, 1.776, 5.35], [-1.537, 4.441, 5.35], [0.001, 1.777, 5.349], [3.077, 1.776, 7.242], [-1.536, 4.441, 7.242], [1.538, 4.441, 7.241], [0.002, 1.777, 7.242], [-1.538, 2.665, 7.869], [-3.075, 5.327, 7.869], [1.541, 2.666, 7.872], [0.002, 5.329, 7.876], [3.075, 5.326, 9.769], [4.611, 2.666, 9.77], [1.542, 2.668, 9.773], [0.002, 5.331, 9.777], [0.001, 1.778, 10.382], [-1.536, 4.443, 10.414], [1.538, 4.443, 10.429], [3.077, 1.778, 10.43], [-1.539, 4.44, 12.821], [1.531, 4.444, 12.856], [3.076, 1.778, 12.859], [0.002, 1.774, 13.121], [3.122, 3.578, 15.321], [-0.04, 5.284, 15.331], [0.006, 1.791, 16.609], [3.072, 1.777, 17.725], [1.577, 4.466, 17.765], [-1.516, 4.442, 18.47], [1.421, 2.587, 20.13], [4.74, 1.001, 20.13], [-1.568, 4.46, 21.784], [1.461, 4.461, 22.49], [3.063, 1.767, 22.586], [0.016, 1.804, 23.652]]}, "structure_relaxed_in_r2scan": {"lattice_angstrom": [[6.152, 0.0, 0.0], [-3.076, 5.327, 0.0], [-0.271, -1.418, 38.169]], "species": ["Pb", "Pb", "Au", "Pb", "Si", "Si", "Si", "C", "C", "C", "C", "Si", "Si", "Si", "Si", "C", "C", "C", "C", "Si", "Si", "Si", "Si", "C", "C", "C", "C", "Si", "Si", "Si", "Si", "C", "C", "C", "C", "Si", "Si", "Si", "Si", "C", "C", "C", "C", "Si", "Si", "Si", "Si", "C", "C", "C", "C", "Si", "Si", "Si", "Si", "C", "C", "C", "C", "Si", "Si", "Si", "Si", "C", "C", "C", "C", "Si", "Si", "Si", "Si", "Au", "Au", "Au", "Pb", "Pb", "Pb", "Pb", "Au", "Au", "Pb", "Pb", "Pb", "Pb", "Au", "Au", "Pb"], "cartesian_positions_angstrom": [[-2.771, 5.076, -13.338], [3.21, 1.495, -13.242], [3.069, 3.489, -10.935], [0.013, 1.834, -10.318], [1.245, 4.611, -9.734], [-1.247, 4.604, -9.728], [3.076, 1.386, -9.714], [-1.524, 4.442, -7.864], [1.526, 4.444, -7.868], [3.077, 1.748, -7.862], [0.003, 1.776, -7.852], [3.076, 3.545, -7.295], [4.636, 0.893, -7.234], [1.52, 0.892, -7.233], [0.002, 3.53, -7.233], [0.002, 3.55, -5.338], [1.538, 0.885, -5.338], [3.076, 3.548, -5.377], [4.616, 0.886, -5.339], [1.541, 4.437, -4.728], [3.077, 1.775, -4.729], [-1.539, 4.436, -4.729], [0.001, 1.774, -4.722], [1.538, 4.44, -2.836], [3.076, 1.776, -2.836], [-1.538, 4.44, -2.836], [0.0, 1.776, -2.836], [0.0, 0.0, -2.205], [-1.538, 2.664, -2.205], [3.076, 0.0, -2.205], [1.538, 2.664, -2.205], [0.0, 0.0, -0.312], [-1.538, 2.664, -0.312], [3.076, 0.0, -0.312], [1.538, 2.664, -0.312], [1.538, 4.44, 0.312], [3.076, 1.776, 0.312], [-1.538, 4.44, 0.312], [0.0, 1.776, 0.312], [1.538, 4.44, 2.199], [3.076, 1.776, 2.199], [-1.538, 4.44, 2.199], [0.0, 1.776, 2.199], [0.0, 3.552, 2.83], [1.538, 0.888, 2.83], [3.076, 3.552, 2.83], [4.614, 0.888, 2.83], [0.0, 3.552, 4.73], [1.538, 0.888, 4.729], [3.077, 3.552, 4.729], [4.614, 0.888, 4.729], [1.538, 4.44, 5.351], [3.076, 1.776, 5.35], [-1.537, 4.44, 5.351], [0.001, 1.776, 5.351], [3.076, 1.776, 7.246], [-1.537, 4.44, 7.247], [1.539, 4.44, 7.246], [0.001, 1.776, 7.248], [-1.538, 2.664, 7.874], [-3.075, 5.326, 7.874], [1.54, 2.665, 7.875], [0.002, 5.328, 7.876], [3.078, 5.324, 9.784], [4.613, 2.666, 9.782], [1.543, 2.666, 9.785], [0.003, 5.328, 9.781], [0.002, 1.776, 10.384], [-1.532, 4.441, 10.41], [1.538, 4.442, 10.419], [3.079, 1.773, 10.415], [-1.526, 4.438, 12.804], [1.541, 4.441, 12.833], [3.086, 1.769, 12.82], [0.012, 1.771, 13.139], [3.133, 3.553, 15.294], [-0.034, 5.32, 15.304], [0.011, 1.773, 16.549], [3.002, 1.767, 17.728], [1.589, 4.49, 17.685], [-1.51, 4.409, 18.402], [1.418, 2.664, 20.13], [4.72, 0.951, 20.116], [-1.596, 4.5, 21.783], [1.434, 4.455, 22.504], [3.1, 1.798, 22.497], [0.004, 1.818, 23.617]]}}, {"contact_face": "(112)", "contact_strains_percent": [3.0, 1.9], "area_angstrom2": 65.5, "formula": "C72Au15Pb22Si79", "electron_barrier_eV": 1.48, "hole_barrier_eV": 1.66, "interface_energy_J_per_m2": 1.84, "rough_electron_barrier_at_the_opposite_face_eV": 1.34, "k_mesh": [4, 4, 1], "largest_force_eV_per_angstrom": 0.054, "relaxation_settled": true, "thickest_mixed_layer_angstrom": 0.0, "contact_atoms": 37, "contact_atoms_over_3.6_angstrom_from_the_semiconductors": 23, "structure_from_the_learned_potential": {"lattice_angstrom": [[6.152, 0.0, 0.0], [-0.0, 10.655, 0.0], [2.32, -4.624, 39.178]], "species": ["Pb", "Pb", "Au", "Au", "Pb", "Pb", "Pb", "Pb", "Au", "Au", "Au", "Pb", "Si", "Si", "Si", "Si", "Si", "Si", "Si", "C", "C", "C", "C", "C", "C", "C", "C", "Si", "Si", "Si", "Si", "Si", "Si", "Si", "Si", "C", "C", "C", "C", "C", "C", "C", "C", "Si", "Si", "Si", "Si", "Si", "Si", "Si", "Si", "C", "C", "C", "C", "C", "C", "C", "C", "Si", "Si", "Si", "Si", "Si", "Si", "Si", "Si", "C", "C", "C", "C", "C", "C", "C", "C", "Si", "Si", "Si", "Si", "Si", "Si", "Si", "Si", "C", "C", "C", "C", "C", "C", "C", "C", "Si", "Si", "Si", "Si", "Si", "Si", "Si", "Si", "C", "C", "C", "C", "C", "C", "C", "C", "Si", "Si", "Si", "Si", "Si", "Si", "Si", "Si", "C", "C", "C", "C", "C", "C", "C", "C", "Si", "Si", "Si", "Si", "Si", "Si", "Si", "Si", "C", "C", "C", "C", "C", "C", "C", "C", "Si", "Si", "Si", "Si", "Si", "Si", "Si", "Si", "C", "C", "C", "C", "C", "C", "C", "C", "Si", "Si", "Si", "Si", "Si", "Si", "Si", "Si", "Au", "Au", "Au", "Au", "Pb", "Pb", "Pb", "Pb", "Au", "Au", "Pb", "Pb", "Pb", "Pb", "Au", "Au", "Pb", "Pb", "Pb", "Pb", "Au", "Au", "Pb", "Pb", "Pb"], "cartesian_positions_angstrom": [[1.208, 1.432, -17.164], [2.958, 8.106, -16.648], [5.565, 9.525, -16.607], [5.758, 3.946, -16.404], [2.774, 4.816, -16.155], [4.258, 1.486, -15.654], [5.992, 6.644, -15.222], [1.511, 9.948, -14.301], [4.644, 9.589, -13.861], [3.252, 7.12, -13.757], [4.68, 4.271, -13.647], [1.51, 2.666, -12.909], [2.608, 5.31, -12.293], [5.891, 0.362, -12.257], [3.305, 0.341, -12.259], [1.342, 7.759, -12.254], [5.095, 7.747, -12.235], [4.584, 2.362, -12.195], [0.135, 5.527, -12.193], [3.033, 5.332, -10.434], [6.139, 0.008, -10.415], [3.088, 0.001, -10.408], [4.661, 7.974, -10.404], [1.562, 7.982, -10.388], [1.525, 2.658, -10.36], [4.599, 2.666, -10.352], [6.138, 5.322, -10.329], [1.539, 9.776, -9.821], [4.581, 4.443, -9.792], [3.099, 7.094, -9.789], [4.621, 9.761, -9.784], [0.01, 1.795, -9.754], [3.044, 1.791, -9.756], [1.522, 4.404, -9.752], [0.026, 7.092, -9.7], [1.536, 9.769, -7.913], [3.086, 7.1, -7.894], [4.615, 9.762, -7.893], [4.598, 4.442, -7.891], [6.145, 1.77, -7.866], [3.07, 1.768, -7.867], [1.536, 4.438, -7.863], [0.01, 7.104, -7.842], [3.074, 8.879, -7.26], [6.143, 3.551, -7.244], [1.534, 0.885, -7.243], [4.609, 0.885, -7.242], [0.005, 8.885, -7.243], [3.07, 3.546, -7.237], [4.614, 6.21, -7.237], [1.55, 6.209, -7.233], [3.075, 8.879, -5.362], [0.002, 8.882, -5.351], [4.612, 0.884, -5.349], [3.076, 3.55, -5.346], [1.537, 0.884, -5.35], [-0.004, 3.552, -5.351], [4.614, 6.215, -5.348], [1.545, 6.216, -5.345], [4.613, 9.766, -4.725], [1.539, 9.767, -4.724], [-0.002, 1.774, -4.725], [4.613, 4.438, -4.721], [3.075, 1.773, -4.724], [1.537, 4.437, -4.723], [0.003, 7.103, -4.725], [3.078, 7.105, -4.722], [4.614, 9.767, -2.836], [1.538, 9.767, -2.836], [0.0, 1.776, -2.836], [4.614, 4.44, -2.836], [3.076, 1.776, -2.836], [1.538, 4.44, -2.836], [-0.0, 7.103, -2.836], [3.076, 7.103, -2.836], [0.0, 0.0, -2.205], [3.076, 0.0, -2.205], [1.538, 2.664, -2.205], [-0.0, 5.327, -2.205], [4.614, 2.664, -2.205], [3.076, 5.327, -2.205], [1.538, 7.991, -2.205], [4.614, 7.991, -2.205], [0.0, 0.0, -0.312], [3.076, 0.0, -0.312], [1.538, 2.664, -0.312], [-0.0, 5.327, -0.312], [4.614, 2.664, -0.312], [3.076, 5.327, -0.312], [1.538, 7.991, -0.312], [4.614, 7.991, -0.312], [4.614, 9.767, 0.312], [1.538, 9.767, 0.312], [0.0, 1.776, 0.312], [4.614, 4.44, 0.312], [3.076, 1.776, 0.312], [1.538, 4.44, 0.312], [-0.0, 7.103, 0.312], [3.076, 7.103, 0.312], [4.614, 9.767, 2.199], [1.538, 9.767, 2.199], [0.0, 1.776, 2.199], [4.614, 4.44, 2.199], [3.076, 1.776, 2.199], [1.538, 4.44, 2.199], [-0.0, 7.103, 2.199], [3.076, 7.103, 2.199], [3.076, 8.879, 2.83], [0.0, 8.879, 2.83], [4.614, 0.888, 2.83], [3.076, 3.552, 2.83], [1.538, 0.888, 2.83], [0.0, 3.552, 2.83], [4.614, 6.215, 2.83], [1.538, 6.215, 2.83], [3.077, 8.88, 4.728], [0.001, 8.881, 4.728], [4.614, 0.89, 4.729], [3.076, 3.553, 4.728], [1.539, 0.889, 4.728], [-0.0, 3.554, 4.729], [4.614, 6.217, 4.728], [1.539, 6.216, 4.728], [4.614, 9.768, 5.349], [1.539, 9.768, 5.349], [0.002, 1.777, 5.348], [4.613, 4.442, 5.348], [3.076, 1.777, 5.348], [1.538, 4.441, 5.348], [0.001, 7.105, 5.348], [3.076, 7.105, 5.35], [0.002, 7.106, 7.242], [1.538, 4.44, 7.242], [4.615, 9.768, 7.242], [0.003, 1.776, 7.242], [1.54, 9.768, 7.242], [3.077, 7.105, 7.243], [3.076, 1.776, 7.244], [4.612, 4.444, 7.245], [4.615, 2.663, 7.859], [0.004, 5.332, 7.866], [1.54, 7.994, 7.873], [3.07, 5.332, 7.872], [1.54, 2.666, 7.874], [4.615, 7.994, 7.873], [0.002, 10.654, 7.872], [3.077, 10.653, 7.874], [4.616, 2.665, 9.764], [0.003, 5.33, 9.768], [1.54, 7.995, 9.772], [3.077, 10.656, 9.772], [4.614, 7.994, 9.772], [0.001, 10.656, 9.77], [3.062, 5.33, 9.778], [1.538, 2.669, 9.78], [4.612, 4.448, 10.346], [3.08, 1.777, 10.397], [0.001, 1.774, 10.391], [0.001, 7.108, 10.402], [3.078, 7.112, 10.427], [1.54, 9.77, 10.429], [4.616, 9.771, 10.429], [1.53, 4.44, 10.457], [3.104, 7.18, 12.853], [1.519, 9.736, 12.855], [4.622, 9.743, 12.855], [1.392, 4.468, 12.894], [4.409, 4.518, 13.049], [3.073, 1.615, 13.143], [0.061, 7.23, 13.191], [0.07, 1.679, 13.186], [0.027, 9.898, 15.315], [0.106, 4.674, 15.404], [3.095, 9.03, 15.391], [2.883, 5.77, 15.56], [4.582, 2.014, 16.084], [0.026, 7.383, 17.054], [4.641, 4.597, 17.749], [4.709, 10.127, 17.776], [1.606, 0.354, 17.632], [1.578, 3.658, 17.793], [3.104, 7.412, 18.638], [4.869, 2.008, 19.525], [3.263, 10.008, 20.232], [3.297, 4.788, 20.259], [0.154, 5.794, 20.135], [0.224, 9.17, 20.208], [1.777, 2.009, 20.802]]}, "structure_relaxed_in_r2scan": {"lattice_angstrom": [[6.152, 0.0, 0.0], [0.0, 10.655, 0.0], [2.306, -4.488, 39.06]], "species": ["Pb", "Pb", "Au", "Au", "Pb", "Pb", "Pb", "Pb", "Au", "Au", "Au", "Pb", "Si", "Si", "Si", "Si", "Si", "Si", "Si", "C", "C", "C", "C", "C", "C", "C", "C", "Si", "Si", "Si", "Si", "Si", "Si", "Si", "Si", "C", "C", "C", "C", "C", "C", "C", "C", "Si", "Si", "Si", "Si", "Si", "Si", "Si", "Si", "C", "C", "C", "C", "C", "C", "C", "C", "Si", "Si", "Si", "Si", "Si", "Si", "Si", "Si", "C", "C", "C", "C", "C", "C", "C", "C", "Si", "Si", "Si", "Si", "Si", "Si", "Si", "Si", "C", "C", "C", "C", "C", "C", "C", "C", "Si", "Si", "Si", "Si", "Si", "Si", "Si", "Si", "C", "C", "C", "C", "C", "C", "C", "C", "Si", "Si", "Si", "Si", "Si", "Si", "Si", "Si", "C", "C", "C", "C", "C", "C", "C", "C", "Si", "Si", "Si", "Si", "Si", "Si", "Si", "Si", "C", "C", "C", "C", "C", "C", "C", "C", "Si", "Si", "Si", "Si", "Si", "Si", "Si", "Si", "C", "C", "C", "C", "C", "C", "C", "C", "Si", "Si", "Si", "Si", "Si", "Si", "Si", "Si", "Au", "Au", "Au", "Au", "Pb", "Pb", "Pb", "Pb", "Au", "Au", "Pb", "Pb", "Pb", "Pb", "Au", "Au", "Pb", "Pb", "Pb", "Pb", "Au", "Au", "Pb", "Pb", "Pb"], "cartesian_positions_angstrom": [[1.19, 1.363, -17.223], [2.849, 8.079, -16.676], [5.448, 9.546, -16.572], [5.81, 3.839, -16.324], [2.783, 4.841, -16.312], [4.194, 1.431, -15.721], [5.936, 6.662, -15.235], [1.526, 10.028, -14.344], [4.632, 9.604, -13.81], [3.242, 7.106, -13.787], [4.727, 4.258, -13.65], [1.538, 2.746, -12.908], [2.628, 5.322, -12.288], [5.914, 0.352, -12.269], [3.266, 0.305, -12.256], [1.346, 7.785, -12.274], [5.066, 7.778, -12.236], [4.561, 2.36, -12.212], [0.145, 5.531, -12.193], [3.041, 5.336, -10.429], [6.143, 0.019, -10.421], [3.093, 0.011, -10.4], [4.663, 7.98, -10.399], [1.564, 7.984, -10.394], [1.531, 2.671, -10.369], [4.604, 2.668, -10.357], [6.144, 5.328, -10.33], [1.542, 9.775, -9.824], [4.59, 4.446, -9.794], [3.099, 7.098, -9.789], [4.626, 9.766, -9.782], [0.016, 1.803, -9.758], [3.049, 1.798, -9.752], [1.527, 4.412, -9.749], [0.028, 7.094, -9.703], [1.538, 9.772, -7.913], [3.088, 7.105, -7.892], [4.619, 9.765, -7.891], [4.602, 4.443, -7.889], [6.149, 1.773, -7.868], [3.074, 1.773, -7.864], [1.54, 4.442, -7.861], [0.013, 7.108, -7.844], [3.076, 8.881, -7.261], [6.146, 3.552, -7.247], [1.536, 0.886, -7.246], [4.612, 0.886, -7.245], [0.007, 8.888, -7.244], [3.074, 3.549, -7.237], [4.616, 6.212, -7.241], [1.553, 6.213, -7.236], [3.075, 8.878, -5.36], [0.003, 8.88, -5.351], [4.613, 0.883, -5.35], [3.077, 3.549, -5.346], [1.537, 0.883, -5.35], [-0.003, 3.551, -5.351], [4.615, 6.213, -5.349], [1.545, 6.214, -5.347], [4.614, 9.766, -4.726], [1.539, 9.767, -4.724], [-0.001, 1.774, -4.726], [4.613, 4.438, -4.721], [3.076, 1.773, -4.724], [1.538, 4.438, -4.723], [0.003, 7.103, -4.725], [3.078, 7.104, -4.724], [4.614, 9.767, -2.836], [1.538, 9.767, -2.836], [0.0, 1.776, -2.836], [4.614, 4.44, -2.836], [3.076, 1.776, -2.836], [1.538, 4.44, -2.836], [0.0, 7.103, -2.836], [3.076, 7.103, -2.836], [0.0, 0.0, -2.205], [3.076, 0.0, -2.205], [1.538, 2.664, -2.205], [0.0, 5.327, -2.205], [4.614, 2.664, -2.205], [3.076, 5.327, -2.205], [1.538, 7.991, -2.205], [4.614, 7.991, -2.205], [0.0, 0.0, -0.312], [3.076, 0.0, -0.312], [1.538, 2.664, -0.312], [0.0, 5.327, -0.312], [4.614, 2.664, -0.312], [3.076, 5.327, -0.312], [1.538, 7.991, -0.312], [4.614, 7.991, -0.312], [4.614, 9.767, 0.312], [1.538, 9.767, 0.312], [0.0, 1.776, 0.312], [4.614, 4.44, 0.312], [3.076, 1.776, 0.312], [1.538, 4.44, 0.312], [0.0, 7.103, 0.312], [3.076, 7.103, 0.312], [4.614, 9.767, 2.199], [1.538, 9.767, 2.199], [0.0, 1.776, 2.199], [4.614, 4.44, 2.199], [3.076, 1.776, 2.199], [1.538, 4.44, 2.199], [0.0, 7.103, 2.199], [3.076, 7.103, 2.199], [3.076, 8.879, 2.83], [0.0, 8.879, 2.83], [4.614, 0.888, 2.83], [3.076, 3.552, 2.83], [1.538, 0.888, 2.83], [0.0, 3.552, 2.83], [4.614, 6.215, 2.83], [1.538, 6.215, 2.83], [3.077, 8.874, 4.726], [0.002, 8.874, 4.726], [4.615, 0.882, 4.728], [3.078, 3.545, 4.725], [1.54, 0.883, 4.726], [0.001, 3.545, 4.726], [4.615, 6.211, 4.725], [1.54, 6.209, 4.725], [4.616, 9.761, 5.356], [1.54, 9.763, 5.356], [0.003, 1.77, 5.353], [4.615, 4.436, 5.351], [3.077, 1.77, 5.354], [1.54, 4.433, 5.35], [0.002, 7.099, 5.353], [3.077, 7.098, 5.354], [0.005, 7.095, 7.242], [1.541, 4.426, 7.239], [4.617, 9.756, 7.247], [0.005, 1.765, 7.246], [1.542, 9.759, 7.246], [3.078, 7.095, 7.242], [3.079, 1.765, 7.246], [4.616, 4.434, 7.243], [4.618, 2.655, 7.866], [0.01, 5.32, 7.87], [1.542, 7.984, 7.883], [3.071, 5.321, 7.872], [1.543, 2.654, 7.881], [4.617, 7.978, 7.882], [0.003, 10.641, 7.884], [3.081, 10.642, 7.885], [4.621, 2.654, 9.776], [0.018, 5.312, 9.769], [1.545, 7.981, 9.781], [3.086, 10.636, 9.786], [4.618, 7.969, 9.782], [0.001, 10.632, 9.785], [3.066, 5.316, 9.774], [1.544, 2.648, 9.794], [4.621, 4.441, 10.334], [3.089, 1.755, 10.401], [-0.0, 1.749, 10.385], [0.009, 7.084, 10.41], [3.079, 7.09, 10.422], [1.546, 9.75, 10.438], [4.617, 9.738, 10.443], [1.541, 4.422, 10.451], [3.118, 7.189, 12.827], [1.513, 9.713, 12.829], [4.642, 9.741, 12.847], [1.403, 4.418, 12.851], [4.406, 4.495, 13.007], [3.073, 1.572, 13.142], [0.072, 7.184, 13.197], [0.101, 1.732, 13.166], [0.073, 10.163, 15.273], [0.1, 4.717, 15.329], [3.008, 9.089, 15.385], [2.912, 5.779, 15.484], [4.56, 2.105, 15.871], [0.116, 7.543, 16.863], [4.654, 4.866, 17.695], [4.67, 10.088, 17.64], [1.572, 0.472, 17.732], [1.49, 3.725, 17.721], [3.088, 7.45, 18.507], [4.824, 2.016, 19.375], [3.229, 10.115, 20.14], [3.18, 4.654, 20.162], [0.133, 5.889, 20.001], [0.141, 9.152, 20.089], [1.669, 2.046, 20.723]]}}], "notes_on_the_results": {"notes": ["the search could add or remove atoms at the chemical potentials given, as if from a reservoir, and the interface energy includes what that gained; had the two crystals been their only source, with pure elements left over, the same cells would give 2.05 J/m², or less if those elements reacted in turn"]}, "run_times": ["structure search with the learned potential PET-MAD, 3 runs (87 to 188 atoms): 561 to 954 s each on 16 vCPUs (AMD EPYC).", "r²SCAN relaxation in our DFT code (87 atoms): 183 s on 16 vCPUs (Intel Xeon).", "r²SCAN single point in our DFT code (87 atoms): 404 s on 16 vCPUs (Intel Xeon).", "structure search with the learned potential PET-MAD (188 atoms): 806 s on 16 vCPUs (Intel Xeon).", "r²SCAN relaxation of a contact's cell in our DFT code (188 atoms): 222 s on 16 vCPUs (Intel Xeon).", "r²SCAN single point of a contact's cell in our DFT code (188 atoms): 140 s on 16 vCPUs (AMD EPYC).", "r²SCAN single point of the bulk semiconductor in our DFT code (8 atoms): 3 s on 16 vCPUs (AMD EPYC).", "r²SCAN single points of the bulk references in our DFT code, 5 runs (1 to 8 atoms): 4 to 10 s each on 8 vCPUs (AMD EPYC, Intel Xeon).", "r²SCAN single points of the bulk references in our DFT code (2 atoms): 4 s on 16 vCPUs (AMD EPYC)."]}